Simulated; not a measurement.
{"formula": "PbTiO3", "space_group": "P2/c", "property": "lattice thermal conductivity", "of": {"temperature_K": 600}, "method": {"name": "the phonons' Boltzmann equation by relaxation times, with three-phonon and isotope scattering, and wave-like tunnelling between branches, on forces from r²SCAN", "program": "The DFT code and phono3py 4.13, with our own scripts for the force constants", "known_error": "In our tests near 300 K, some in PBEsol, crystals that were too anharmonic for this method or had imaginary modes came out at 0.3 to 4 times the measured value."}, "notes": ["The crystal is taken as perfectly ordered, and any mixing of its elements on one kind of site, as in a solid solution, would usually lower the conductivity, and greatly if their masses differ widely.", "An element's sites are numbered in the order in which the structure lists them.", "Wavevectors q are in the reciprocal axes of the conventional cell.", "The vibrations are calculated without spin–orbit coupling, which can shift them with such heavy atoms.", "The remaining notes are on the crystal's structure and ground state.", "In a wide-gap oxide of Ti, V, Nb, Ta, Mo or W, the gap in r²SCAN is typically 0 to 15% below the measured edge of absorption, by our tests.", "With spin–orbit coupling a gap in r²SCAN is usually too narrow, so it needn't be nearer the real one than the gap without."], "caution": "Some of these results are doubtful; see the notes after them.", "structure": {"cell": {"a": 5.68, "b": 5.169, "c": 6.022, "beta": 105.38}, "sites": [["Pb", "2e", 0, 0.2089, 0.25], ["Ti", "2f", 0.5, 0.706, 0.25], ["O", "2b", 0.5, 0.5, 0], ["O", "4g", 0.2293, 0.1032, 0.6521]], "relaxed_in": "r²SCAN", "starting_structure": "a calculated one from the Alexandria database"}, "values": {"conductivity_W_per_m_K": null}, "ground_state": {"method": "r²SCAN", "program": "dft", "energy_above_hull_meV_per_atom": 52, "magnetic_order": "none"}, "notes_on_the_results": {"notes": ["The conductivity isn't settled, since the fitted force constants give imaginary phonons, among them one of 6i cm⁻¹ at q = (1/2, 1/2, 0) (in the Brillouin zone of P2/c), with 50% of its kinetic energy on Pb, 34% on O (26% on O1) and 15% on Ti, which may be the fit's error or a real instability.", "With the imaginary modes simply left out, phono3py gives 1.8 W/(m K) at 600 K, as a mean over directions, with principal values from 1.1 to 2.5. That is by relaxation times and tunnelling, and without four-phonon scattering. It may be far off, and counts as no value. In our test in DFT, five real crystals with modes of up to 110i cm⁻¹ came out at 0.3 to 1.9 times their measured conductivities.", "A separate calculation of its harmonic spectrum, by frozen waves, found no imaginary mode at its own wavevectors.", "The remaining notes are on the crystal's structure and ground state.", "The crystal's relaxation began in space group C2/c with 20 atoms in the primitive cell, and ended within 0.03 Å of the higher symmetry of space group P2/c.", "The crystal lies 52 meV per atom above another structure of this formula, a measured one (COD 2107521) in space group P4mm."]}, "run_times": {"this_property": ["Drawing of randomly displaced supercells: 2 s on 4 vCPUs (AMD EPYC).", "r²SCAN single point, 140 runs: from 10 s (30 atoms, 4 k-points) to 27 s (30 atoms, 18 k-points) on 4 vCPUs (AMD EPYC), summing to 43 min.", "r²SCAN single point, 6 runs (50 atoms): from 9 s (2×2×2 k-mesh) to 13 s (9 k-points) on 16 vCPUs (AMD EPYC), summing to 67 s.", "r²SCAN DFPT permittivity and Born charges with their ground state (10 atoms, 60 k-points, further k-points of its own for the field's response): 10 s on 16 vCPUs (AMD EPYC).", "phono3py, harmonic phonons, after a fit of force constants to given forces (10 atoms, 891 q-points): 59 s on 16 vCPUs (AMD EPYC).", "phono3py, phonon Boltzmann transport by relaxation times with three-phonon scattering, after a fit of force constants to given forces (10 atoms, 891 q-points): 4.3 min on 16 vCPUs (AMD EPYC).", "Together these used 4.6 vCPU-hours."]}}